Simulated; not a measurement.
{"formula": "ScOF", "space_group": "P2_1/c", "property": "Seebeck coefficient against doping and temperature", "of": {"carriers": "holes"}, "method": {"name": "Boltzmann equation at a constant relaxation time, on r²SCAN's bands with spin–orbit coupling", "program": "The DFT code and BoltzTraP2 26.3.1"}, "notes": ["BoltzTraP2 interpolated the bands from 344 k-points that symmetry leaves distinct, and misses further points near the edges by about 1 meV.", "Each mass is that of one parabolic band with as many holes and the same conductivity or Seebeck coefficient.", "While one sign of carrier conducts, the coefficient depends on how the relaxation time changes with energy, and not on its length. The second set of values has scattering in proportion to the density of states, which in doped crystals missed measurements by more, nearly always falling short, and sometimes had the wrong sign.", "Doping only moves the Fermi level in the static crystal's bands, which is crude at 10²¹ per cm³. Phonon drag and polarons are left out, and whether the crystal can be so doped or so heated isn't calculated.", "The remaining notes are on the crystal's structure and ground state.", "The gap in r²SCAN is typically 20 to 30% too narrow, by our tests."], "caution": "Some of these results are doubtful; see the notes after them.", "values": {"net_doping_per_cm3": [1e+18, 1e+19, 1e+20, 1e+21], "seebeck_coefficient_microvolt_per_K": {"300 K": [751, 552, 355, 170], "600 K": [832, 633, 435, 240], "900 K": [865, 667, 469, 271]}, "seebeck_coefficient_with_scattering_by_density_of_states_microvolt_per_K": {"300 K": [706, 507, 310, 120], "600 K": [792, 594, 396, 206], "900 K": [846, 648, 450, 256]}, "seebeck_coefficient_by_axis_microvolt_per_K": {"best conducting": {"300 K": [741, 543, 345, 157], "600 K": [816, 618, 420, 225], "900 K": [851, 653, 454, 256]}, "second": {"300 K": [784, 586, 389, 208], "600 K": [867, 668, 470, 272], "900 K": [892, 694, 495, 296]}, "third": {"300 K": [822, 624, 431, 252], "600 K": [895, 697, 499, 298], "900 K": [926, 728, 530, 330]}}, "conductivity_over_relaxation_time_1e18_per_ohm_m_s": {"300 K": [0.016, 0.16, 1.6, 15], "600 K": [0.014, 0.14, 1.4, 13], "900 K": [0.012, 0.12, 1.2, 12]}, "conductivity_over_relaxation_time_by_axis_1e18_per_ohm_m_s": {"best conducting": {"300 K": [0.036, 0.36, 3.6, 34], "600 K": [0.029, 0.29, 2.9, 27], "900 K": [0.024, 0.24, 2.4, 23]}, "second": {"300 K": [0.01, 0.1, 1.0, 11], "600 K": [0.012, 0.12, 1.2, 13], "900 K": [0.013, 0.13, 1.3, 13]}, "third": {"300 K": [6.3e-05, 0.00063, 0.0064, 0.078], "600 K": [0.0001, 0.001, 0.01, 0.11], "900 K": [0.00012, 0.0012, 0.012, 0.12]}}, "fermi_level_below_the_valence_band_top_eV": {"300 K": [-0.17, -0.11, -0.05, 0.03], "600 K": [-0.38, -0.27, -0.15, -0.02], "900 K": [-0.62, -0.44, -0.26, -0.08]}, "conductivity_mass_in_electron_masses": {"300 K": [1.8, 1.8, 1.8, 1.9], "600 K": [2.0, 2.0, 2.0, 2.1], "900 K": [2.3, 2.3, 2.3, 2.4]}, "seebeck_mass_in_electron_masses": {"300 K": [7.3, 7.3, 7.3, 7.4], "600 K": [6.9, 6.9, 6.9, 6.7], "900 K": [5.9, 5.9, 5.9, 5.8]}, "highest_power_factor_over_relaxation_time_1e10_W_per_m_K2_s": {"300 K": 44, "600 K": 78, "900 K": 88}, "doping_at_that_power_factor_per_cm3": {"300 K": 1e+21, "600 K": 1e+21, "900 K": 1e+21}, "seebeck_coefficient_at_that_power_factor_microvolt_per_K": {"300 K": 170, "600 K": 240, "900 K": 271}, "gap_of_these_bands_eV": 5.04}, "structure": {"cell": {"a": 5.167, "b": 5.146, "c": 5.236, "beta": 99.79}, "sites": [["Sc", "4e", 0.1918, 0.0275, 0.2876], ["O", "4e", 0.0441, 0.7462, 0.5123], ["F", "4e", 0.4424, 0.1724, 0.6598]], "relaxed_in": "r²SCAN", "starting_structure": "a calculated one from the Materials Project"}, "ground_state": {"method": "r²SCAN", "program": "dft", "energy_above_hull_meV_per_atom": 0, "magnetic_order": "none"}, "notes_on_the_results": {"notes": ["The bands have a gap of 5.04 eV, against a gap of 5.04 eV without spin–orbit coupling.", "Within 0.3 eV of their top, the valence bands have maxima at the zone-boundary point k = (0, 0.5, 0) (one valley, shared by 2 bands), at the zone-boundary point k = (0, 0, 0.5) (one valley, shared by 2 bands, 0.06 eV lower) and at Γ (one valley, 0.17 eV lower). Here k is in the reciprocal axes of the conventional cell. Valleys with a barrier of under 15 meV between them count as one.", "The values without an axis are for grains of all orientations side by side. In so low a symmetry the axes are the conductivity's principal ones, which are found anew at each doping and temperature. It can conduct under 5% as well along the third as it does at best, so the coefficient there is of little use.", "The highest power factor is sought among the dopings of 10¹⁷ to 10²¹ per cm³ that give the coefficient the carriers' own sign, and leave the Fermi level within 0.5 eV of the gap. At 300, 600 and 900 K it is still rising at one of those limits.", "The remaining notes are on the crystal's structure and ground state.", "Learned potentials relaxed some other structures of this formula and put them higher, and DFT didn't calculate them, so one may still be lower."], "on_the_method": {"known_error": "In our only tests with gaps over 1 eV in r²SCAN, on three oxides and TiCoSb, whose gaps reach 2.2 eV, it fell short of all 14 measured coefficients, typically by a third."}}, "run_times": {"this_property": ["r²SCAN+SOC single point with band energies, 2 runs (12 atoms, 72 k-points): 20 s (bands at 87 k-points) and 32 s (bands at 297 k-points) on 16 vCPUs (AMD EPYC).", "BoltzTraP2, band interpolation and Boltzmann transport (12 atoms, 14 bands, 344 irreducible k-points): 5 s on 4 vCPUs (AMD EPYC).", "BoltzTraP2, band interpolation and search for valleys (12 atoms, 14 bands, 344 irreducible k-points): 2 s on 4 vCPUs (AMD EPYC).", "Together these used 14 vCPU-minutes."]}}